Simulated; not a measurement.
{"film": "amorphous In–Ga–Zn oxide (In:Ga:Zn = 1:4:1)", "defect": "an oxygen vacancy", "method": "Plane-wave PAW DFT in VASP 6.6.1, with the potentials In_d, Ga_d_GW, Zn, O and H, at 450 eV, in a periodic amorphous cell of about 72 metal atoms, made self-consistent at the one k-point (¼, ¼, ¼). Each run begins with a rough one in PBEsol, which in a charged cell gives a BRMIX warning, as it starts from neutral atoms. Every run is a single point at a structure that r²SCAN relaxed in our DFT code, in a cell that a learned potential had quenched. A defect's structure is a minimum from a search about one site. It needn't be the lowest there, nor its charge the stable one. The cell has one defect for about 100 O, and a uniform background cancels any charge. Its O are matched to the perfect film's by the least movement, which also names any vacant site, and a distance from the defect is from the nearest of that site and its H. r²SCAN and LAK are meta-GGAs, and HSE06 is a screened hybrid. A shift is a core electron's binding energy, as XPS sees it, less its element's mean in the perfect cell. An initial-state shift has no hole, and is that of the depth of r²SCAN's 1s level, for the metals too. A shift with the hole comes from the cost in total energy of taking an electron from one atom's O 1s, In 3d, Ga 2p or Zn 2p shell and out of the cell, while the valence electrons relax, without spin, and the atoms and the other core electrons are held. That cost less the 1s level's depth is set against its mean over eight O, or two atoms of that metal, drawn at random from the perfect cell, and the difference is added to the initial-state shift. A defect's cell is aligned with the perfect one on the levels of the half of the atoms that lie furthest from the defect. The atoms described are any hydroxyl's O, the nearest metal to any H on metal and, where electrons are trapped, the nearby metal or pair of metals whose spheres gain most s electrons in r²SCAN. Beside an H, those must also match the metals that hold the electrons in our DFT code. If that leaves no O or no metal, the most changed one is added, which is that within 4 Å whose 1s level the defect moves most, up or down. In, Ga and Zn count as bonded to O within 2.65, 2.35 and 2.5 Å, and to H within 2.45, 2.2 and 2.25, and H to O within 1.3.", "film's_making": "The film is modelled by 8 cubic, periodic and stoichiometric cells of 174 atoms, with no surface and no hydrogen of their own. A learned potential cooled each from a melt, at 10 K/ps from 1,900 to 700 K, at no pressure. r²SCAN relaxed the cells to zero pressure, though a cube keeps a shear stress of about 1 GPa, and aged them: it put a vacancy (neutral, and +2) or a proton at each O, or a hydride beside each metal atom, relaxed, undid that and relaxed again, and kept any form that was over 0.04 eV lower with no O–O or metal–metal bond. A wider search can still find lower ones. A sputtered or ALD film isn't made so, and its structure may differ.", "known_errors": "An initial-state shift can have the wrong sign beside a defect: in our first 450 or so defects, r²SCAN's hole added 0.4 to 1.0 eV at a hydroxyl, and took 0.3 to 1.0 eV from a metal with trapped electrons, 0.2 ± 0.1 from a hydride's metal and 0.1 ± 0.2 from an O beside a vacancy. Beside a charged defect that was alone, with no free carriers, the shifts would be roughly 0.2 eV higher for each positive charge and lower for each negative one, which can be 100% of them, and that isn't added. The few drawn atoms leave the zero of the shifts with a hole unsure by about 0.04 eV, or 8% of a shift of 0.5 eV. In five defects' cells, a cutoff of 600 eV or four k-points moved r²SCAN's shifts by at most 0.01 eV, or 2% of their mean size. Between gases, such shifts were within about 5% of those of PySCF with all electrons, though each metal had only two or three gases. No larger cell was tried, and no second code has repeated a film.", "lab_check": "Against hydroxyls' measured O 1s shifts in eight crystalline hydroxides and oxyhydroxides, r²SCAN's were 14% (0.16 eV) off on average, mostly too small, which passes our bar of 25%. LAK's and HSE06's were 12% off. In amorphous InGaZnO₄, ZnGa₂O₄ and ZnAl₂O₄, seven separations of O 1s from a metal's line, less the same in that metal's own oxide, were 92% (0.23 eV) off in r²SCAN, which misses that bar, though the sources themselves scatter by 0.1 to 0.3 eV. The shifts of metal–metal bonds in GaSe and InSe had the right sign and were 33% too small, but are too few for a test. No shift at a vacancy or a hydride was checked.", "series": "XPS shifts: oxygen vacancies in amorphous In–Ga–Zn oxide (In:Ga:Zn = 1:4:1)", "cell": {"name": "cell 3, site 107", "atoms_with_no_defect": "In12 Ga48 Zn12 O102", "side_Å": 12.95, "film's_density_g/cm³": 5.53}, "charge": "0", "metals_about_the_vacant_site_in_the_perfect_film": "Ga3", "atoms_within_4_Å_of_the_defect_or_described_below,_by_their_numbers_in_this_cell,_xyz_in_Å": "the vacant site: 0.00 0.00 0.00; Ga 40: -1.41 -0.13 -0.14; Ga 55: 0.49 -0.05 1.64; Ga 23: 1.51 0.21 -1.89; O 112: 2.43 -0.57 -0.50; O 170: -2.26 1.57 0.21; O 74: 0.74 1.82 -2.02; O 129: -2.29 -1.34 0.99; O 89: -2.18 -0.57 -1.81; O 103: 0.27 -1.80 2.33; O 78: -0.55 1.08 2.78; O 135: 2.19 0.18 2.31; O 171: 0.81 -1.02 -3.04; O 108: 0.99 -3.13 -1.05; Ga 45: 2.47 -2.42 -0.30; O 91: 0.34 3.46 0.36; In 11: -0.70 3.16 -1.53; Ga 37: -1.42 -2.52 2.14; In 4: -1.99 2.45 2.19; In 8: -1.20 -1.59 -3.32; Ga 50: 3.90 0.49 0.03; O 125: 3.30 2.20 -0.25", "atoms": [{"line": "O 1s of atom 112", "is": "the most changed O within 4 Å", "neighbours_(and_how_many_O_each_metal_has)": "Ga at 1.84 Å (4 O), Ga at 1.87 Å (4 O), Ga at 1.88 Å (4 O)", "from_the_defect_Å": 2.55, "in_the_perfect_film": "Ga at 1.84 Å (4 O), Ga at 1.85 Å (4 O), Ga at 1.87 Å (4 O)", "moved_from_there_Å": 0.11, "initial-state_shift_in_r²SCAN_eV": 0.81, "of_which_the_change_from_the_perfect_film_eV": 0.43, "shift_with_the_hole_eV": {"r²SCAN": 0.91, "LAK": 0.9, "HSE06": 0.94}}, {"line": "Ga 2p of atom 40", "is": "a metal with a share of the trapped electrons", "neighbours": "O at 1.88, 1.89 and 1.93 Å; nearest metal Ga at 2.60 Å", "from_the_defect_Å": 1.42, "in_the_perfect_film": "O at 1.81, 1.82, 1.86 and 1.87 Å; nearest metal Ga at 3.11 Å", "moved_from_there_Å": 0.44, "s_electrons_gained_in_r²SCAN": 0.08, "initial-state_shift_in_r²SCAN_eV": -0.01, "of_which_the_change_from_the_perfect_film_eV": 0.11, "shift_with_the_hole_eV": {"r²SCAN": -0.49, "LAK": -0.49, "HSE06": -0.52}}, {"line": "Ga 2p of atom 55", "is": "a metal with a share of the trapped electrons", "neighbours": "O at 1.85, 1.89 and 1.91 Å; nearest metal Ga at 2.60 Å", "from_the_defect_Å": 1.71, "in_the_perfect_film": "O at 1.80, 1.85, 1.85 and 1.88 Å; nearest metal Ga at 3.17 Å", "moved_from_there_Å": 0.18, "s_electrons_gained_in_r²SCAN": 0.08, "initial-state_shift_in_r²SCAN_eV": -0.04, "of_which_the_change_from_the_perfect_film_eV": -0.04, "shift_with_the_hole_eV": {"r²SCAN": -0.55, "LAK": -0.55, "HSE06": -0.58}}], "other_atoms_within_4_Å": {"columns": "the atom (and its neighbours), its distance from the defect in Å, its initial-state shift in r²SCAN, and the change in that from the perfect film, in eV", "rows": ["Ga 23 (4 O) 2.43 0.18 0.34", "O 170 (InGa2) 2.76 0.19 -0.05", "O 74 (InGaZn) 2.82 -0.22 0.32", "O 129 (InGa2) 2.83 -0.31 -0.22", "O 89 (In2Ga) 2.89 -0.15 -0.07", "O 103 (Ga3) 2.96 -0.01 -0.20", "O 78 (InGa2) 3.03 -0.05 -0.26", "O 135 (Ga2Zn) 3.19 -0.65 -0.14", "O 171 (InGa2) 3.31 -0.16 0.19", "O 108 (InGaZn) 3.45 -0.21 0.06", "Ga 45 (4 O) 3.47 0.01 0.15", "O 91 (InGa2) 3.49 0.07 0.01", "In 11 (5 O) 3.58 -0.08 0.07", "Ga 37 (4 O) 3.60 -0.07 -0.14", "In 4 (5 O) 3.84 -0.07 -0.11", "In 8 (5 O) 3.87 -0.41 0.04", "Ga 50 (4 O) 3.93 0.27 0.17", "O 125 (Ga2Zn) 3.97 0.13 0.10"]}, "initial-state_shifts_in_r²SCAN_of_the_cell's_101_O": {"mean_change_from_the_perfect_film_of_the_12_within_4_Å_eV": 0.02, "greatest_eV": {"here": 0.81, "at_the_same_sites_in_the_perfect_film": 0.74}, "number_over_+0.8_eV": {"here": 1, "at_the_same_sites_in_the_perfect_film": 0}}, "mean_seconds_for_one_hole_on_16_vCPUs,_with_the_last_two_starting_from_r²SCAN's_orbitals": {"the start in PBEsol": 291, "r²SCAN": 501, "LAK": 462, "HSE06": 2827}, "run_times": ["r²SCAN ground state, with core levels and field gradients, in VASP, 2 runs (173 to 174 atoms): 534 to 761 s each on 16 vCPUs (AMD EPYC, Intel Xeon).", "single points with a core hole in r²SCAN, then LAK, then HSE06, in VASP, 3 runs (173 atoms): 3,654 to 4,758 s each on 16 vCPUs (AMD EPYC, Intel Xeon).", "LAK ground state, with core levels and field gradients, in VASP (173 atoms): 874 s on 16 vCPUs (AMD EPYC).", "HSE06 ground state, with core levels and field gradients, in VASP (173 atoms): 3,020 s on 16 vCPUs (AMD EPYC)."]}